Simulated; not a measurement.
{"formula": "Cs2TeBr4Cl2", "space_group": "I4/mmm", "property": "relaxed structure and formation energy", "method": {"name": "r²SCAN+rVV10", "program": "dft"}, "notes": ["The values with spin–orbit coupling rest on a further run, with no atom moved. All the others leave it out.", "The hull is built from a list of measured and predicted phases of these elements, in the same method. Most of those were relaxed by a learned potential and then loosely by DFT, which in a few left the potential's cell as it was.", "The formation energy is relative to bcc Cs, trigonal Te, solid Br₂ and Cl₂ molecules.", "Our list of phases has no other structure of this formula, so none was compared.", "The gap of a halide in r²SCAN+rVV10 is typically 25 to 35% too narrow, by our tests."], "values": {"formation_energy_eV_per_atom": -1.37, "energy_above_hull_meV_per_atom": 4, "cohesive_energy_eV_per_atom": 2.77, "band_gap_eV": 2.18, "gap_is_direct": false, "least_direct_gap_eV": 2.53, "density_g_per_cm3": 4.23, "volume_Å3_per_atom": 34.21, "magnetic_order": "none", "formation_energy_with_spin_orbit_eV_per_atom": -1.363, "band_gap_with_spin_orbit_eV": 2.1, "least_direct_gap_with_spin_orbit_eV": 2.43, "dimensions_of_bonding": 3, "is_polar": false, "nearest_neighbours_Å": {"Te–Cl": 2.56, "Te–Br": 2.71, "Cs–Br": 3.79}, "neighbours": {"Cs": "8 Br at 3.79 Å and 4 Cl at 3.79 Å [CsBr₈Cl₄ cuboctahedron]", "Te": "2 Cl at 2.56 Å and 4 Br at 2.71 Å [TeCl₂Br₄ octahedron]", "Br": "1 Te at 2.71 Å and 4 Cs at 3.79 Å", "Cl": "1 Te at 2.56 Å and 4 Cs at 3.79 Å"}, "lowest_mixture_of_other_formulas": [{"formula": "Cs2TeBr6", "space_group": "Fm-3m", "share_of_atoms": 0.667, "formation_energy_eV_per_atom": -1.253, "structure_is_from": "the Materials Project"}, {"formula": "Cs2TeCl6", "space_group": "Fm-3m", "share_of_atoms": 0.333, "formation_energy_eV_per_atom": -1.615, "structure_is_from": "the Materials Project"}], "energy_above_that_mixture_meV_per_atom": 4}, "structure": {"cell": {"a": 7.583, "c": 10.707}, "sites": [["Cs", "4d", 0, 0.5, 0.25], ["Te", "2a", 0, 0, 0], ["Br", "8h", 0.2531, 0.2531, 0], ["Cl", "4e", 0, 0, 0.2387]], "relaxed_in": "r²SCAN+rVV10", "before_relaxation": {"source": "a calculated one from the Open Quantum Materials Database", "space_group": "I4/m", "cell": {"a": 7.818, "c": 11.233}, "sites": [["Cs", "4d", 0, 0.5, 0.25], ["Te", "2a", 0, 0, 0], ["Br", "8h", 0.2365, 0.2577, 0], ["Cl", "4e", 0, 0, 0.2288]]}}, "notes_on_the_results": {"notes": ["DFT reaches this structure both by itself and after a learned potential has taken the relaxation's first steps. No distortion of lower symmetry was looked for, except any that an order of spins or orbitals brings, so the crystal may be unstable against one.", "The crystal's relaxation began in space group I4/m with 9 atoms in the primitive cell, and ended within 0.03 Å of the higher symmetry of space group I4/mmm.", "The relaxed crystal is itself among the listed phases, one from OQMD.", "No moments survive from a start with parallel spins.", "The band gap is indirect, from the zone-boundary point k = (0.5, 0.5, 0.5) to the zone-boundary point k = (0.5, 0, 0.5). The least direct gap lies at the zone-boundary point k = (0.5, 0, 0.5). Here k is in the reciprocal axes of the conventional cell."], "on_the_method": {"known_error": "On compounds with a large volume per atom in our tests, it missed measured formation enthalpies by 0.06 eV per atom and volumes by 1.7% on average. Its competing phases and elements may have used any of our builds. Put on one zero, their energies agreed within 0.13 meV per atom in nine of ten, but about one magnetic run in fifty ended in another state."}}, "run_times": {"relaxation_and_ground_state": ["The learned potential PET-MAD, first guess at the structure, which DFT may not use (9 atoms): 17 s on 4 vCPUs (AMD EPYC).", "r²SCAN+rVV10 single point, 3 runs (9 atoms, 3×3×3 k-mesh): from 7 s to 12 s (spin-polarised) on 4 vCPUs (Intel Xeon), summing to 30 s.", "r²SCAN+rVV10 relaxation, 2 runs (9 atoms): 14 s (16 k-points, 4 steps) and 18 s (3×3×3 k-mesh, 7 steps) on 4 vCPUs (Intel Xeon).", "r²SCAN+rVV10 relaxation (9 atoms, 5×5×5 k-mesh, 2 steps): 6 s on 16 vCPUs (Intel Xeon).", "r²SCAN+rVV10 single point with band energies, 2 runs (9 atoms, 3×3×3 k-mesh): 11 s (bands at 36 k-points) and 15 s (bands at 46 k-points) on 4 vCPUs (Intel Xeon).", "r²SCAN+rVV10+SOC single point with band energies (9 atoms, 3×3×3 k-mesh, bands at 10 k-points): 5 s on 16 vCPUs (Intel Xeon).", "Together these used 9.9 vCPU-minutes."]}}